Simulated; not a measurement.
{"formula": "Ta2NbAl2", "space_group": "P4/mbm", "property": "plasma frequency and Fermi velocity", "method": {"name": "r²SCAN", "program": "The DFT code and BoltzTraP2 26.3.1", "known_error": "In our tests on 28 metals, its plasma frequencies missed the measured ones by 13% in the median and were mostly too high, most of all in the magnets Fe and FeSn, at 1.7 and 2.6 times the measured."}, "notes": ["BoltzTraP2 interpolated the bands from 315 irreducible k-points. The sums over the Fermi surface are at 300 K, without spin–orbit coupling. The plasma frequency is Drude's, unscreened. All electrons are taken to have one mean free path λ, which isn't calculated. Correlations that make electrons heavier are left out."], "structure": {"cell": {"a": 6.961, "c": 3.488}, "sites": [["Ta", "4g", 0.174, 0.674, 0], ["Nb", "2b", 0, 0, 0.5], ["Al", "4h", 0.3743, 0.8743, 0.5]], "relaxed_in": "r²SCAN", "starting_structure": "a calculated one from the Alexandria database"}, "values": {"plasma_frequency_eV": 3.69, "rms_fermi_velocity_1e5_m_per_s": 5.38, "resistivity_times_mean_free_path_1e-16_ohm_m2": 20.1, "lowest_plasma_frequency_eV": 2.93, "highest_plasma_frequency_eV": 4.87, "resistivity_times_mean_free_path_along_best_axis_1e-16_ohm_m2": 11.5, "resistivity_times_mean_free_path_along_worst_axis_1e-16_ohm_m2": 31.9}, "ground_state": {"method": "r²SCAN", "program": "dft", "energy_above_hull_meV_per_atom": 72, "magnetic_order": "none"}, "notes_on_the_results": {"notes": ["The plasma frequency is 2.93 eV in the ab plane and 4.87 along c, with a root mean square of 3.69. On their own k-mesh, these sums have 0.30 states per eV and atom at the Fermi level.", "The resistivity times λ is 31.9 × 10⁻¹⁶ Ω m² in the ab plane and 11.5 along c, with a harmonic mean of 20.1."]}, "run_times": {"this_property": ["r²SCAN single point with band energies (10 atoms, 252 k-points, bands at 60 k-points): 17 s on 4 vCPUs (Intel Xeon).", "r²SCAN single point with band energies, 4 runs (10 atoms, 252 k-points): from 10 s (bands at 320 k-points) to 20 s (bands at 315 k-points) on 16 vCPUs (Intel Xeon), summing to 54 s.", "BoltzTraP2, band interpolation and Boltzmann transport, 3 runs (10 atoms, 9 bands): from 5 s (60 irreducible k-points) to 6 s (130 irreducible k-points) on 4 vCPUs (AMD EPYC), summing to 16 s.", "Together these used 17 vCPU-minutes."]}}